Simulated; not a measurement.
{"formula": "La2PdPt4Ge3", "space_group": "P-4m2", "property": "Bader charges", "method": {"name": "r²SCAN, with Bader's analysis of the density", "program": "our DFT code", "known_error": "In our tests on over 100 crystals, our DFT code's and VASP's mean charges of an element differed by 0.01 e in the median, and by about 0.3 e at most, in perchlorates, where our DFT code's match a calculation with all the electrons."}, "notes": ["Sites are numbered by element in the order of the structure's list, and are given only where an element's atoms differ by 0.05 e or more.", "A Bader charge is not an oxidation state: in a salt it's usually smaller, and in an alloy it also counts how the atoms share the space.", "Our own script averages the atoms' charges, and gives any maximum of the density on a bond between two like atoms of a non-metal or metalloid to those atoms.", "Electrons between the atoms, as in an electride, count as an atom's unless the density has a maximum there.", "The values leave out spin–orbit coupling."], "structure": {"cell": {"a": 4.319, "c": 10.498}, "sites": [["La", "2g", 0, 0.5, 0.2405], ["Pd", "1a", 0, 0, 0], ["Pt", "1c", 0.5, 0.5, 0.5], ["Pt", "1d", 0, 0, 0.5], ["Pt", "2g", 0, 0.5, 0.8559], ["Ge", "1b", 0.5, 0.5, 0], ["Ge", "2g", 0, 0.5, 0.6252]], "relaxed_in": "r²SCAN", "starting_structure": "a calculated one from the Alexandria database"}, "values": {"mean_charges_e": {"La": 1.7, "Pd": -0.31, "Pt": -0.99, "Ge": 0.29}, "charges_of_unlike_sites_e": {"Pt1": -0.87, "Pt2": -0.87, "Pt3": -1.11, "Ge1": 0.11, "Ge2": 0.38}, "mean_basin_volumes_Å3": {"La": 20.8, "Pd": 17.8, "Pt": 22.5, "Ge": 15.5}}, "ground_state": {"method": "r²SCAN", "program": "our DFT code", "energy_above_hull_meV_per_atom": 53, "magnetic_order": "none"}, "run_times": {"this_property": ["Our DFT code, r²SCAN single point with Bader charges (10 atoms, 432 k-points): 47 s on 4 vCPUs (AMD EPYC)."]}}